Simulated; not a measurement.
{"formula": "Cu3SnP7", "space_group": "P2_1/m", "property": "electric field gradients and quadrupole couplings", "method": {"name": "r²SCAN", "program": "dft", "known_error": "In our tests on 74 crystals, 83 quadrupole couplings of various elements lay typically 10% from the measured ones, and within 25% four times in five, though small ones can be far off."}, "notes": ["The gradients are for atoms at rest. Vzz is the tensor's principal value of largest size. A coupling is the size of eQVzz/h, for the isotope's tabulated quadrupole moment Q (Stone, IAEA, INDC(NDS)-0833, 2021). A site's number counts its element's sites in the structure's order.", "Spin–orbit coupling is left out, which can move the gradients at and beside Sn. In our tests it moved some heavy elements' by next to nothing, and Bi's in Bi₂Se₃ by over half."], "caution": "Some of these results are doubtful; see the notes after them.", "values": {"sites": {"Cu1": {"Vzz_1e21_V_per_m2": 4.07, "asymmetry": 0.38, "Vzz_axis": "at 58° to its shortest bond (to P)", "isotope": "63Cu", "quadrupole_coupling_size_MHz": 21.7, "highest_NQR_line_MHz": 11.1}, "Cu2": {"Vzz_1e21_V_per_m2": 5.77, "asymmetry": 0.25, "Vzz_axis": "at 63° to its shortest bond (to P)", "isotope": "63Cu", "quadrupole_coupling_size_MHz": 30.7, "highest_NQR_line_MHz": 15.5}, "Sn": {"Vzz_1e21_V_per_m2": -13.6, "asymmetry": 0.45}, "P1": {"Vzz_1e21_V_per_m2": 6.92, "asymmetry": 0.98}, "P2": {"Vzz_1e21_V_per_m2": -6.67, "asymmetry": 0.63}, "P3": {"Vzz_1e21_V_per_m2": -9.34, "asymmetry": 0.67}, "P4": {"Vzz_1e21_V_per_m2": -6.47, "asymmetry": 0.33}}}, "structure": {"cell": {"a": 6.202, "b": 10.752, "c": 6.148, "beta": 108.74}, "sites": [["Cu", "2e", 0.1811, 0.25, 0.3898], ["Cu", "4f", 0.1888, 0.0935, 0.8153], ["Sn", "2e", 0.5269, 0.25, 0.7888], ["P", "2e", 0.7982, 0.25, 0.2239], ["P", "4f", 0.1961, 0.5882, 0.299], ["P", "4f", 0.3, 0.0942, 0.2075], ["P", "4f", 0.3277, 0.5744, 0.6739]], "relaxed_in": "r²SCAN", "starting_structure": "a guess, made by putting other elements into another crystal's structure, and relaxing or resizing it with learned potentials"}, "ground_state": {"method": "r²SCAN", "program": "dft", "energy_above_hull_meV_per_atom": 18, "magnetic_order": "none"}, "notes_on_the_results": {"notes": ["By Löwdin's projections, Cu1's d orbitals hold 9.73 electrons, and dxy + dx²−y² − (dxz + dyz)/2 − dz² is −0.02, with z along the axis of Vzz; Cu2's d orbitals hold 9.74 electrons, and dxy + dx²−y² − (dxz + dyz)/2 − dz² is −0.02, with z along the axis of Vzz. These counts move charge from anions to cations, so they compare only between sites with like neighbours, and to about 0.03 electron. A positive imbalance makes Vzz more positive, but uneven p orbitals, which aren't counted, often outweigh it.", "Where the asymmetry is near 1, Vzz's sign and axis say little.", "The remaining notes are on the crystal's structure and ground state.", "At its size, the gap in r²SCAN is typically 20 to 40% too narrow, by our tests, and can be under half the real one."]}, "run_times": {"this_property": ["r²SCAN single point with electric field gradients (22 atoms, 108 k-points): 11 s on 16 vCPUs (AMD EPYC).", "r²SCAN single point (22 atoms, 108 k-points): 14 s on 16 vCPUs (AMD EPYC).", "Together these used 6.7 vCPU-minutes."]}}